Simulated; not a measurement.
{"formula": "NbB2", "space_group": "P6/mmm", "property": "relaxed structure and ground state", "method": {"name": "revPBE+D3", "program": "dft", "in_general": "The crystal is relaxed with density functional theory in a plane-wave PAW code, using revPBE+D3, with spin. That is revPBE, a GGA functional, with the D3(BJ) correction for dispersion forces. DFT starts from a learned potential's guess (PET-MAD or PET-OMat) where that lies near the starting structure, and from the starting structure too where the guess goes far. A few collinear magnetic orders are tried wherever a moment survives, and the relaxation keeps the starting symmetry unless such an order lowers it. All this is at 0 K, for perfectly ordered crystals, without zero-point energy, spin–orbit coupling or a Hubbard U."}, "structure": {"cell": {"a": 3.068, "c": 3.271}, "sites": [["Nb", "1a", 0, 0, 0], ["B", "2d", "1/3", "2/3", 0.5]], "relaxed_in": "revPBE+D3", "starting_structure": "a calculated one from the Materials Project", "before_relaxation": {"space_group": "P6/mmm", "cell": {"a": 3.111, "c": 3.345}, "sites": [["Nb", "1a", 0, 0, 0], ["B", "2d", "1/3", "2/3", 0.5]]}}, "values": {"volume_Å3_per_atom": 8.89, "density_g_per_cm3": 7.13, "formation_energy_eV_per_atom": -0.851, "band_gap_eV": 0.0, "magnetic_order": "none"}, "notes_on_the_results": {"notes": ["Relaxed NbB₂: space group P6/mmm, 3 atoms in the primitive cell, 8.89 Å³ per atom, 7.13 g/cm³", "Neighbours: Nb has 12 B at 2.41 Å and 8 Nb (6 at 3.07 and 2 at 3.27 Å). B has 3 B at 1.77 Å and 6 Nb at 2.41 Å.", "Formation energy: −0.851 eV per atom, from bcc Nb (space group Im-3m) and α-rhombohedral B (space group R-3m).", "Magnetism: no moments. No lower state came from starting with parallel spins.", "Band gap (revPBE+D3): none, so it is a metal. The density of states at the Fermi level, averaged over about 0.1 eV, is 0.33 per eV per atom."]}, "run_times": {"this_calculation": ["revPBE+D3 single point, 4 runs (3 atoms): from 2 s (448 k-points, spin-polarised) to 3 s (1,584 k-points, spin-polarised, light settings) on 4 vCPUs (AMD EPYC), summing to 9 s.", "revPBE+D3 relaxation, 2 runs (3 atoms): 3 s (1,584 k-points, 7 steps) and 7 s (9,680 k-points, 6 steps) on 4 vCPUs (AMD EPYC).", "revPBE+D3 single point with band energies (3 atoms, 2,028 k-points, bands at 540 k-points): 3 s on 4 vCPUs (AMD EPYC).", "s-dftd3, D3 dispersion energies at several volumes (3 atoms): 1 s on 4 vCPUs (Intel Xeon).", "Together these used 92 vCPU-seconds."]}}